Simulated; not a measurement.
{"material": "amorphous Ti₃₁Zr₂₈Hf₂₆La₁₅ oxide", "family": "amorphous high-κ oxides", "design": {"base": "Hf", "second": "La", "second_percent": 15, "third": "Zr", "third_percent": 28, "fourth": "Ti", "fourth_percent": 31, "nitrogen": 0}, "nominal_atomic_percent": {"Hf": 8.89, "La": 5.13, "O": 65.81, "Ti": 10.6, "Zr": 9.57}, "method": "One cell of this glass, which learned potentials quenched from the melt and DFT then relaxed. One cell's values scatter about the glass's. Springs kept the hot anions from pairing. So fast a quench leaves more disorder than a real glass has, and the composition may really crystallise or unmix. VASP then calculated the cells in r²SCAN+rVV10 at one k-point, without spin. A cell counts as relaxed if no force is over 0.15 eV/Å. A learned potential proposes how the ions follow a strain or a field, and directions in which it slides are pinned. That can leave one cell's modulus a fifth too high. The moduli are Voigt's averages, an upper bound. Neighbours are counted within 1.32 times the cation's usual distance to its three nearest anions, and their means are over the cations. The mean bond length averages each kind of bond's median. The formation energy is from the elements' crystals and molecules, whose runs had their own cutoff and k-meshes, with no correction. The electrons' responses are plain r²SCAN's. The spectrum is of independent electrons on a finer mesh, with the empty bands raised by HSE06's shift. Tauc's line is fitted where α is 30,000 to 200,000 per cm, and no gap is given where it ends well below the cells' lowest transitions. The index is at 633 nm, from ε∞ in a finite field, with that spectrum's dispersion.", "check_against_measurements": {"summary": "Against measurements on dense films and bulk glasses of oxides and oxynitrides, this method's mean error, and its root-mean-square error in a change, were: density 1% low and 5% (45 cases); Young's modulus 18% low and 21% (29 cases); index 1% high and 3% (34 cases); dielectric constant κ 3% low and 37% (76 cases); Tauc gap 13% low and 23% (31 cases, and 1 with no value). Over amorphous materials of all sorts, they were 1% high and 2% for 50 bond lengths, and 1% high and 13% for 53 coordination numbers. No formation energy or thermal conductivity was compared.", "properties": {"density": {"bar": "met", "least_change_taken_as_resolved": "12%"}, "Young's modulus": {"bar": "missed, with an error in a change of 21% (23% among films), against a bar of 11% and 64% for predicting no change", "least_change_taken_as_resolved": "26%"}, "refractive index": {"bar": "missed, with an error in a change of 4.1% among films, against a bar of 3.5% and 19% for predicting no change", "least_change_taken_as_resolved": "7%"}, "dielectric constant κ": {"bar": "missed, with an error in a change of 37% (45% among films), against a bar of 15% and 90% for predicting no change", "least_change_taken_as_resolved": "57%"}, "Tauc gap": {"bar": "missed, with an error in a change of 23%, against a bar of 9% and 39% for predicting no change", "least_change_taken_as_resolved": "26%"}, "mean bond length": {"bar": "missed, with an error in a change of 2.7% among films, against a bar of 2% and 22% for predicting no change", "least_change_taken_as_resolved": "4%"}, "mean coordination number": {"bar": "missed, with an error in a change of 13% (15% among films), against a bar of 10% and 69% for predicting no change", "least_change_taken_as_resolved": "17%"}}}, "atoms_in_the_cell": {"Hf": 9, "La": 4, "O": 64, "Ti": 10, "Zr": 10}, "density_g_per_cm3": 6.214, "youngs_modulus_gpa": 126.836, "mean_coordination": 6.303, "mean_bond_length_angstrom": 2.129, "formation_energy_ev_per_atom": -3.613, "static_dielectric_constant": 22.681, "refractive_index": 2.188, "tauc_gap_ev": 4.37, "bulk_modulus_gpa": 101.141, "shear_modulus_gpa": 49.123, "electronic_dielectric_constant": 4.603, "hse06_gap_between_levels_at_gamma_ev": 4.222, "failures": [], "structure_from_the_learned_potential": {"cubic_cell_side_angstrom": 10.711, "positions_angstrom": {"Hf": [[8.265, 8.772, 1.018], [10.685, 3.882, 2.45], [1.455, 6.559, 4.047], [7.337, 3.806, 5.348], [0.186, 0.598, 0.951], [7.829, 5.746, 2.147], [5.419, 10.61, 1.095], [0.719, 3.99, 5.721], [2.374, 9.533, 6.324]], "La": [[9.075, 4.365, 8.583], [4.218, 4.401, 3.438], [2.451, 1.298, 3.642], [4.941, 5.984, 0.15]], "O": [[0.831, 10.625, 5.078], [0.176, 2.545, 4.094], [5.905, 5.17, 2.107], [5.538, 4.304, 9.436], [1.574, 9.327, 10.546], [1.93, 5.821, 5.861], [6.589, 6.544, 8.192], [8.998, 8.754, 8.433], [0.739, 4.645, 7.673], [6.346, 0.904, 7.624], [3.492, 5.853, 8.279], [10.55, 7.732, 4.811], [9.898, 7.866, 0.135], [10.667, 2.952, 9.512], [6.685, 9.231, 7.669], [2.669, 6.985, 0.687], [1.006, 7.771, 2.282], [9.691, 9.997, 1.882], [1.726, 4.744, 3.164], [9.739, 2.189, 1.26], [1.412, 10.29, 8.12], [9.415, 3.456, 6.195], [7.895, 8.001, 5.666], [5.741, 2.838, 4.375], [7.053, 3.832, 7.341], [6.877, 9.912, 2.426], [4.59, 0.964, 2.622], [4.042, 9.114, 2.47], [8.035, 4.536, 0.211], [1.663, 1.122, 10.402], [5.981, 7.806, 3.9], [3.597, 4.07, 0.725], [9.373, 0.802, 7.395], [9.104, 6.274, 6.978], [1.416, 7.994, 7.36], [3.947, 10.044, 7.868], [6.239, 10.377, 4.985], [2.701, 3.273, 5.29], [4.607, 3.048, 7.289], [5.543, 5.102, 5.522], [4.084, 9.41, 0.097], [9.958, 5.847, 1.912], [10.431, 5.271, 4.464], [7.14, 10.004, 10.52], [3.516, 6.582, 3.623], [1.437, 2.411, 1.743], [9.973, 0.015, 9.843], [4.294, 8.76, 5.875], [1.457, 10.377, 2.326], [8.474, 3.779, 2.587], [9.045, 10.244, 4.449], [8.501, 7.839, 2.975], [7.119, 7.16, 0.791], [7.701, 2.021, 9.653], [0.793, 6.69, 9.42], [4.753, 1.131, 10.206], [2.586, 2.118, 8.568], [0.929, 2.049, 6.602], [6.784, 1.691, 1.571], [2.211, 8.58, 4.511], [7.858, 5.532, 4.335], [3.433, 0.67, 5.828], [0.802, 4.703, 0.539], [8.039, 1.957, 4.682]], "Ti": [[0.517, 6.573, 0.726], [5.465, 10.153, 6.714], [1.784, 6.159, 7.763], [7.792, 7.668, 7.484], [2.581, 8.644, 1.313], [7.375, 8.923, 4.054], [9.151, 6.56, 5.169], [8.072, 2.866, 0.953], [3.075, 2.227, 6.751], [4.21, 8.174, 4.055]], "Zr": [[9.81, 1.285, 5.424], [0.014, 9.362, 3.604], [2.047, 3.242, 10.66], [0.253, 8.659, 9.084], [7.975, 0.009, 8.738], [5.808, 2.424, 8.948], [3.094, 10.649, 9.537], [6.499, 1.207, 3.597], [5.262, 5.116, 7.436], [0.414, 1.392, 8.482]]}}, "structure_relaxed_by_dft": {"cubic_cell_side_angstrom": 10.694, "positions_angstrom": {"Hf": [[8.249, 8.781, 1.019], [10.668, 3.866, 2.44], [1.467, 6.543, 4.039], [7.321, 3.805, 5.344], [0.188, 0.592, 0.945], [7.825, 5.75, 2.151], [5.433, 10.638, 1.066], [0.713, 3.985, 5.708], [2.358, 9.501, 6.321]], "La": [[9.057, 4.363, 8.585], [4.196, 4.341, 3.336], [2.438, 1.259, 3.652], [4.954, 6.036, 0.13]], "O": [[0.839, 10.589, 5.085], [0.172, 2.53, 4.082], [5.905, 5.163, 2.074], [5.52, 4.328, 9.42], [1.581, 9.311, 10.532], [1.915, 5.805, 5.861], [6.568, 6.556, 8.194], [8.98, 8.748, 8.418], [0.742, 4.626, 7.67], [6.289, 0.912, 7.614], [3.485, 5.868, 8.277], [10.537, 7.712, 4.81], [9.896, 7.88, 0.15], [10.644, 2.946, 9.503], [6.684, 9.234, 7.63], [2.675, 6.978, 0.705], [0.994, 7.745, 2.284], [9.669, 9.999, 1.889], [1.723, 4.717, 3.155], [9.728, 2.191, 1.246], [1.408, 10.275, 8.105], [9.39, 3.472, 6.176], [7.898, 7.984, 5.652], [5.731, 2.842, 4.368], [7.026, 3.816, 7.342], [6.868, 9.895, 2.416], [4.575, 0.969, 2.621], [4.012, 9.079, 2.498], [8.046, 4.537, 0.199], [1.661, 1.112, 10.375], [5.989, 7.778, 3.878], [3.605, 4.067, 0.737], [9.343, 0.816, 7.384], [9.086, 6.269, 6.984], [1.398, 7.978, 7.354], [3.934, 9.953, 7.873], [6.223, 10.348, 4.974], [2.691, 3.25, 5.254], [4.577, 3.084, 7.276], [5.575, 5.104, 5.51], [4.09, 9.406, 0.121], [9.934, 5.822, 1.896], [10.424, 5.262, 4.44], [7.12, 10.001, 10.497], [3.524, 6.529, 3.64], [1.441, 2.387, 1.739], [9.957, 0.012, 9.831], [4.282, 8.738, 5.862], [1.464, 10.332, 2.313], [8.454, 3.768, 2.585], [9.023, 10.218, 4.448], [8.507, 7.837, 2.96], [7.121, 7.159, 0.785], [7.685, 2.024, 9.638], [0.78, 6.674, 9.414], [4.733, 1.155, 10.183], [2.574, 2.133, 8.559], [0.922, 2.051, 6.59], [6.774, 1.686, 1.566], [2.205, 8.54, 4.511], [7.865, 5.525, 4.315], [3.451, 0.66, 5.861], [0.823, 4.693, 0.544], [8.018, 1.949, 4.689]], "Ti": [[0.523, 6.555, 0.716], [5.429, 10.15, 6.7], [1.774, 6.147, 7.754], [7.779, 7.665, 7.471], [2.572, 8.649, 1.336], [7.37, 8.911, 4.049], [9.15, 6.538, 5.168], [8.061, 2.868, 0.945], [3.067, 2.239, 6.74], [4.216, 8.128, 4.063]], "Zr": [[9.795, 1.28, 5.417], [0.012, 9.329, 3.597], [2.059, 3.229, 10.637], [0.245, 8.657, 9.075], [7.95, 0.018, 8.708], [5.802, 2.455, 8.93], [3.092, 10.619, 9.525], [6.486, 1.201, 3.596], [5.248, 5.134, 7.415], [0.411, 1.388, 8.472]]}}, "run_times": ["melt and quench on the learned potential PET-MAD-S 1.6 (with VASP's single points, to correct its pressure), 6 runs (97 to 102 atoms): 6,197 to 8,776 s each on 4 vCPUs (AMD EPYC, Intel Xeon).", "r²SCAN+rVV10 relaxation in VASP, 6 runs (97 to 102 atoms): 475 to 2,487 s each on 16 vCPUs (AMD EPYC, Intel Xeon).", "r²SCAN response to a field in VASP, 4 runs (97 to 102 atoms): 2,515 to 4,021 s each on 16 vCPUs (AMD EPYC, Intel Xeon).", "r²SCAN+rVV10 force constants in VASP, 4 runs (97 to 102 atoms): 973 to 1,687 s each on 16 vCPUs (AMD EPYC).", "r²SCAN+rVV10 elastic constants in VASP, 6 runs (97 to 102 atoms): 878 to 4,073 s each on 16 vCPUs (AMD EPYC, Intel Xeon).", "HSE06 levels in VASP, 4 runs (97 to 102 atoms): 390 to 550 s each on 16 vCPUs (AMD EPYC, Intel Xeon).", "r²SCAN optical spectrum in VASP, 4 runs (97 to 102 atoms): 934 to 1,312 s each on 16 vCPUs (AMD EPYC, Intel Xeon)."]}